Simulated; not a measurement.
{"formula": "SrMgRuGa2", "space_group": "P4/mmm", "property": "plasma frequency and Fermi velocity", "method": {"name": "r²SCAN", "program": "The DFT code and BoltzTraP2 26.3.1", "known_error": "In our tests on 28 metals, its plasma frequencies missed the measured ones by 13% in the median and were mostly too high, most of all in the magnets Fe and FeSn, at 1.7 and 2.6 times the measured."}, "notes": ["BoltzTraP2 interpolated the bands from 1100 irreducible k-points. The sums over the Fermi surface are at 300 K, without spin–orbit coupling. The plasma frequency is Drude's, unscreened. All electrons are taken to have one mean free path λ, which isn't calculated. Correlations that make electrons heavier are left out."], "values": {"plasma_frequency_eV": 3.07, "rms_fermi_velocity_1e5_m_per_s": 5.62, "resistivity_times_mean_free_path_1e-16_ohm_m2": 32.8, "lowest_plasma_frequency_eV": 3.02, "highest_plasma_frequency_eV": 3.09, "resistivity_times_mean_free_path_along_best_axis_1e-16_ohm_m2": 31.6, "resistivity_times_mean_free_path_along_worst_axis_1e-16_ohm_m2": 35.6}, "structure": {"cell": {"a": 4.812, "c": 4.931}, "sites": [["Sr", "1a", 0, 0, 0], ["Mg", "1c", 0.5, 0.5, 0], ["Ru", "1d", 0.5, 0.5, 0.5], ["Ga", "2e", 0, 0.5, 0.5]], "relaxed_in": "r²SCAN", "starting_structure": "a calculated one from the Alexandria database"}, "ground_state": {"method": "r²SCAN", "program": "dft", "energy_above_hull_meV_per_atom": 30, "magnetic_order": "none"}, "notes_on_the_results": {"notes": ["The plasma frequency is 3.09 eV in the ab plane and 3.02 along c, with a root mean square of 3.07. On their own k-mesh, these sums have 0.26 states per eV and atom at the Fermi level.", "The resistivity times λ is 31.6 × 10⁻¹⁶ Ω m² in the ab plane and 35.6 along c, with a harmonic mean of 32.8."]}, "run_times": {"this_property": ["r²SCAN single point with band energies, 5 runs (5 atoms, 392 k-points): from 10 s (bands at 75 k-points) to 15 s (bands at 320 k-points) on 4 vCPUs (AMD EPYC), summing to 64 s.", "r²SCAN single point with band energies, 2 runs (5 atoms, 392 k-points): 6 s (bands at 432 k-points) and 10 s (bands at 1,100 k-points) on 16 vCPUs (AMD EPYC).", "BoltzTraP2, band interpolation and Boltzmann transport, 4 runs (5 atoms, 2 bands): from 6 s (75 irreducible k-points) to 11 s (1,100 irreducible k-points) on 4 vCPUs (Intel Xeon), summing to 29 s.", "Together these used 10 vCPU-minutes."]}}